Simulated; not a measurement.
{"formula": "Sr2Ru7O18", "space_group": "P-1", "property": "vacancy", "of": {"defect": "Ru vacancy", "charge": 0}, "method": {"name": "r²SCAN supercell, relaxed in a fixed cell", "program": "dft", "known_error": "In 25 pure metals the vacancy's energy was 0.3 eV from the measured one on average and up to 1.1 eV off, and five vacancies other than O's in compounds with a gap were 0.2 to 1.1 eV too low; no alloy or metallic compound was checked, and of magnetic compounds only two oxides, whose O vacancies were 0.3 and 0.9 eV too high."}, "notes": ["Only the neutral defect was calculated, though in a crystal with a gap a charged one may cost less.", "An element's sites are numbered in the order in which the structure lists them.", "The remaining notes are on the crystal's structure and ground state.", "r²SCAN can choose the wrong magnetic order, or give one to a crystal that really has none."], "caution": "The crystal's structure or ground state is in some doubt; see the notes after the results.", "values": {"formation_energy_with_its_atom_put_in_its_element_eV": null, "element_as": null, "change_of_net_moment_muB": null}, "structure": {"cell": {"a": 6.665, "b": 7.048, "c": 7.538, "alpha": 92.39, "beta": 95.24, "gamma": 115.94}, "sites": [["Sr", "2i", 0.3148, 0.6826, 0.1046], ["Ru", "1a", 0, 0, 0], ["Ru", "2i", 0.1702, 0.3813, 0.6955], ["Ru", "2i", 0.2056, 0.8781, 0.6891], ["Ru", "2i", 0.387, 0.2803, 0.3831], ["O", "2i", 0.0637, 0.2723, 0.916], ["O", "2i", 0.0911, 0.7616, 0.4537], ["O", "2i", 0.0917, 0.1295, 0.2508], ["O", "2i", 0.1043, 0.6058, 0.7832], ["O", "2i", 0.2831, 0.1682, 0.6099], ["O", "2i", 0.287, 0.0111, 0.9305], ["O", "2i", 0.32, 0.5159, 0.4769], ["O", "2i", 0.4835, 0.5509, 0.8109], ["O", "2i", 0.4969, 0.0838, 0.3238]], "relaxed_in": "r²SCAN", "starting_structure": "a guess, made by putting other elements into another crystal's structure, and relaxing or resizing it with learned potentials"}, "ground_state": {"method": "r²SCAN", "program": "dft", "energy_above_hull_meV_per_atom": 15, "magnetic_order": "antiferromagnetic", "kind_of_order_is_decided_in_this_method": false}, "notes_on_the_results": {"notes": ["Its energy isn't settled. It changes the moments of atoms over 5.1 Å away by up to 0.4 μB, so the supercell has left the crystal's magnetic state. In a supercell of 108 atoms that repeats every 10.5 Å, the calculation gave 4.11 eV for the vacancy on Ru4, against hcp Ru (space group P6_3/mmc). The cell's net moment changed by 1.85 μB. A lone vacancy's energy in this crystal may be very different, so nothing here counts as a value. A learned potential (PET-OMat) gave DFT its first guess. 30 further starting structures for DFT, on three of the sites, had a new bond or two between the vacancy's anions, or one anion moved into the empty site. Those gave no clearly lower form.", "The remaining notes are on the crystal's structure and ground state.", "The magnetic order is undecided, since the lowest states are too close to rank with confidence.", "Against the structure on which the magnetic orders were first compared, the lowest one's relaxation strains the crystal by up to 1.9% and shifts atoms by up to 0.10 Å.", "Without a U, the gap in r²SCAN of a compound with moments on an open d shell can be several times too narrow.", "The ground state leaves out spin–orbit coupling, which is strong on Ru, and can change or remove the moments, and with them the order and any gap."]}, "run_times": {"this_property": ["The learned potential PET-OMat, relaxations of a supercell with a vacancy (107 atoms, 4 defect positions): 3.0 min on 16 vCPUs (AMD EPYC).", "r²SCAN relaxation in a fixed cell, 37 runs (18 k-points, spin-polarised): from 3.9 min (107 atoms, 7 steps) to 20 min (107 atoms, 22 steps) on 16 vCPUs (AMD EPYC), summing to 6.9 h.", "r²SCAN single point, 6 runs (spin-polarised): from 33 s (54 atoms, 36 k-points) to 7.9 min (54 atoms, 240 k-points) on 16 vCPUs (AMD EPYC), summing to 22 min.", "r²SCAN single point (107 atoms, 120 k-points, spin-polarised): 11 min on 32 vCPUs (AMD EPYC).", "Together these used 124 vCPU-hours.", "Its runs, timed or not, include those on the perfect crystal, but not any shared ones behind its element's energy."]}}